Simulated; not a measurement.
{"formula": "V2CuAl", "space_group": "P2_1/m", "property": "electric field gradients and quadrupole couplings", "method": {"name": "r²SCAN", "program": "dft", "known_error": "In our tests on 74 crystals, 83 quadrupole couplings of various elements lay typically 10% from the measured ones, and within 25% four times in five, though small ones can be far off."}, "notes": ["The gradients are for atoms at rest. Vzz is the tensor's principal value of largest size. A coupling is the size of eQVzz/h, for the isotope's tabulated quadrupole moment Q (Stone, IAEA, INDC(NDS)-0833, 2021). A site's number counts its element's sites in the structure's order."], "caution": "Some of these results are doubtful; see the notes after them.", "structure": {"cell": {"a": 3.975, "b": 3.137, "c": 8.455, "beta": 91.35}, "sites": [["V", "2e", 0.0061, 0.25, 0.1186], ["V", "2e", 0.4938, 0.25, 0.8753], ["Cu", "2e", 0.5242, 0.25, 0.3786], ["Al", "2e", 0.9771, 0.25, 0.6299]], "relaxed_in": "r²SCAN", "starting_structure": "a calculated one from the Alexandria database"}, "values": {"sites": {"V1": {"Vzz_1e21_V_per_m2": 2.78, "asymmetry": 0.99, "isotope": "51V", "quadrupole_coupling_size_MHz": 3.49, "highest_NQR_line_MHz": 0.669}, "V2": {"Vzz_1e21_V_per_m2": 2.81, "asymmetry": 0.33, "isotope": "51V", "quadrupole_coupling_size_MHz": 3.53, "highest_NQR_line_MHz": 0.748}, "Cu": {"Vzz_1e21_V_per_m2": -2.4, "asymmetry": 0.46, "Vzz_axis": "at 85° to its shortest bond (to Al)", "isotope": "63Cu", "quadrupole_coupling_size_MHz": 12.7, "highest_NQR_line_MHz": 6.59}, "Al": {"Vzz_1e21_V_per_m2": 1.08, "asymmetry": 0.76, "isotope": "27Al", "quadrupole_coupling_size_MHz": 3.82, "highest_NQR_line_MHz": 1.05}}}, "ground_state": {"method": "r²SCAN", "program": "dft", "energy_above_hull_meV_per_atom": 80, "magnetic_order": "none"}, "notes_on_the_results": {"notes": ["By Löwdin's projections, Cu's d orbitals hold 9.69 electrons, and dxy + dx²−y² − (dxz + dyz)/2 − dz² is 0.00, with z along the axis of Vzz. These counts move charge from anions to cations, so they compare only between sites with like neighbours, and to about 0.03 electron. A positive imbalance makes Vzz more positive, but uneven p orbitals, which aren't counted, often outweigh it.", "At V1, V2 and Al, a coarser mesh of k-points may change the gradient by up to a quarter, or by 0.04 × 10²¹ V/m² where it is small.", "Where the asymmetry is near 1, Vzz's sign and axis say little."]}, "run_times": {"this_property": ["r²SCAN single point with electric field gradients, 2 runs (8 atoms): 17 s (1,800 k-points) and 32 s (3,724 k-points) on 16 vCPUs (AMD EPYC).", "r²SCAN single point (8 atoms, 792 k-points): 12 s on 16 vCPUs (AMD EPYC).", "Together these used 16 vCPU-minutes."]}}